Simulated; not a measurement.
{"formula": "ScFe6Sn6", "space_group": "P6/mmm", "property": "phonon-limited electrical resistivity", "method": {"name": "Harmonic phonons and their coupling to each spin's electrons by linear response in PBEsol, without spin–orbit coupling, and then the Boltzmann equation with the spins held in the ground state's order, whose result our own script scales to the converged plasma energies", "program": "dft", "known_error": "It leaves out magnons and disorder of the spins, and in our tests it gave 0.24 to 0.79 times the measured resistivities of seven magnets that are ordered at 300 K, and Fe's current a polarisation of 21%, against 77% measured in a film (arXiv:2412.20531)."}, "notes": ["The mesh of phonons stands for a supercell 16 Å wide.", "Magnons and disorder of the spins are left out. They add to the resistivity and mix the two spins' currents, the more so the nearer the ordering temperature is, which isn't calculated here.", "A magnet's phonons are interpolated plainly, with no correction from the mesh for the Fermi surface, which can put λ a fifth or more off.", "These numbers are for spins that are held in order, which can itself make directions differ. If the real crystal orders only below 300 K, or not at all, then at 300 K its current isn't polarised, and any disordered moments may scatter more than the phonons do.", "It's in PBEsol since we don't run r²SCAN's linear response on magnets.", "The remaining notes are on the crystal's structure and ground state.", "r²SCAN puts the magnetic metals Cr, Fe and Co too low in energy beside many of their compounds, so one that has been made can seem unstable, most of all where that element is among its competing phases. r²SCAN puts grey tin, the reference for Sn, about 0.1 eV per atom too far below white tin, the metal (against the real difference in Mehl et al., arXiv:2010.07168). So a metal's formation energy can be about 0.1 eV too high for each Sn atom, as our fit to measured intermetallics also finds, with a wide scatter. That changes its energy above the hull only where elemental Sn is a competing phase.", "r²SCAN can give a metal moments that are too large, or that the real one lacks, and can choose the wrong order."], "caution": "Some of these results are doubtful; see the notes after them.", "values": {"resistivity_300K_microohm_cm": 140, "resistivity_by_axis_300K_microohm_cm": {"a": 150, "c": 140}, "current_weighted_mean_free_path_300K_nm": 2.3, "size_of_the_currents_spin_polarisation_percent": 0, "carriers_by_spin": {"each": {"plasma_energy_eV": 1.3, "states_at_fermi_level_per_eV_per_atom": 0.32, "electron_phonon_coupling_lambda": 0.42, "transport_electron_phonon_coupling": 0.43}}}, "structure": {"cell": {"a": 5.367, "c": 8.91}, "sites": [["Sc", "1a", 0, 0, 0], ["Fe", "6i", 0.5, 0, 0.2467], ["Sn", "2c", "1/3", "2/3", 0], ["Sn", "2d", "1/3", "2/3", 0.5], ["Sn", "2e", 0, 0, 0.3311]], "relaxed_in": "r²SCAN", "starting_structure": "a calculated one from the Materials Project"}, "ground_state": {"method": "r²SCAN", "program": "dft", "energy_above_hull_meV_per_atom": 51, "magnetic_order": "antiferromagnetic"}, "notes_on_the_results": {"notes": ["The values aren't for the structure given, but for the one to which it relaxes again in PBEsol, where its volume is 5.1% smaller. The moments within its atoms' spheres are 21% below the ground state's.", "The resistivity that is given without an axis is the inverse of the conductivity's mean over directions, any mean free path is a mean too, and each plasma energy a root mean square. The mean free path is so short that a real crystal's resistivity would begin to saturate.", "The two spins conduct alike along every direction, so the current isn't polarised.", "Any mean free path isn't scaled to the converged plasma energies, and its convergence wasn't checked. With an eighth of the points on the mesh for the Fermi surface, the resistivity differs by up to 5%. For any spin that carries much of the current, the full mesh's density of states is within 3% of the converged one. The phonons' own mesh wasn't refined. At q = (0.5, 0, 0) and q = (0.5, 0, 0.5) in the reciprocal axes of the cell that is given, where a distortion would double the primitive cell, the phonons are merely interpolated, so an instability there could be missed."]}, "run_times": {"this_property": ["PBEsol single point, 2 runs (13 atoms, spin-polarised): 15 s (75 k-points) and 40 s (600 k-points) on 4 vCPUs.", "PBEsol relaxation (13 atoms, 245 k-points, spin-polarised, 6 steps): 14 s on 16 vCPUs (AMD EPYC).", "PBEsol DFPT electron–phonon coupling with its ground state and Boltzmann resistivity (13 atoms, 144 k-points, 18-point q-mesh, 3,888-point fine k- and q-mesh, spin-polarised): 86 min on 60 vCPUs (Intel Xeon).", "Together these used 86 vCPU-hours."]}}